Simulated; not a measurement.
{"formula": "RbSnBr2F", "space_group": "P2_1/m", "property": "electric field gradients and quadrupole couplings", "method": {"name": "r²SCAN+rVV10", "program": "dft", "known_error": "In our tests on 74 crystals, 83 quadrupole couplings of various elements lay typically 10% from the measured ones, and within 25% four times in five, though small ones can be far off."}, "notes": ["The gradients are for atoms at rest. Vzz is the tensor's principal value of largest size. A coupling is the size of eQVzz/h, for the isotope's tabulated quadrupole moment Q (Stone, IAEA, INDC(NDS)-0833, 2021). A site's number counts its element's sites in the structure's order.", "Spin–orbit coupling is left out, which can move the gradients at and beside Sn. In our tests it moved some heavy elements' by next to nothing, and Bi's in Bi₂Se₃ by over half.", "The remaining notes are on the crystal's structure and ground state.", "The gap of a halide in r²SCAN+rVV10 is typically 25 to 35% too narrow, by our tests."], "structure": {"cell": {"a": 8.213, "b": 4.338, "c": 8.295, "beta": 107.65}, "sites": [["Rb", "2e", 0.1572, 0.25, 0.3663], ["Sn", "2e", 0.6386, 0.25, 0.1679], ["Br", "2e", 0.1424, 0.25, 0.8967], ["Br", "2e", 0.532, 0.25, 0.696], ["F", "2e", 0.8159, 0.25, 0.4033]], "relaxed_in": "r²SCAN+rVV10", "starting_structure": "a guess, made by putting other elements into another crystal's structure, and relaxing or resizing it with learned potentials"}, "values": {"sites": {"Rb": {"Vzz_1e21_V_per_m2": -1.09, "asymmetry": 0.62, "isotope": "87Rb", "quadrupole_coupling_size_MHz": 3.51, "highest_NQR_line_MHz": 1.86}, "Sn": {"Vzz_1e21_V_per_m2": -15.3, "asymmetry": 0.18}, "Br1": {"Vzz_1e21_V_per_m2": -12.3, "asymmetry": 0.33, "Vzz_axis": "at 86° to its shortest bond (to Sn)", "isotope": "79Br", "quadrupole_coupling_size_MHz": 91.9, "highest_NQR_line_MHz": 46.8}, "Br2": {"Vzz_1e21_V_per_m2": -13.1, "asymmetry": 0.19, "Vzz_axis": "at 86° to its shortest bond (to Sn)", "isotope": "79Br", "quadrupole_coupling_size_MHz": 97.4, "highest_NQR_line_MHz": 49.0}, "F": {"Vzz_1e21_V_per_m2": 8.7, "asymmetry": 0.04}}}, "ground_state": {"method": "r²SCAN+rVV10", "program": "dft", "energy_above_hull_meV_per_atom": 0, "magnetic_order": "none"}, "notes_on_the_results": {"notes": ["By Löwdin's projections, Br1's p orbital along the axis of Vzz holds 1.93 electrons, and the two across it 1.78 each on average; Br2's p orbital along the axis of Vzz holds 1.92 electrons, and the two across it 1.78 each on average. These counts move charge from anions to cations, so they compare only between sites with like neighbours, and to about 0.03 electron. In our tests an imbalance of under 0.2 electron followed the gradient poorly."]}, "run_times": {"this_property": ["r²SCAN+rVV10 single point with electric field gradients (10 atoms, 140 k-points): 11 s on 16 vCPUs (Intel Xeon).", "r²SCAN+rVV10 single point (10 atoms, 140 k-points): 13 s on 16 vCPUs (Intel Xeon).", "Together these used 6.4 vCPU-minutes."]}}